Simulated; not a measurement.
{"formula": "Cd2PoSe", "space_group": "P-4m2", "property": "orbital make-up of the electronic states", "method": {"name": "r²SCAN+rVV10, with Löwdin's projections of the states", "program": "our DFT code", "known_error": "In our tests on 61 crystals, our DFT code and VASP agreed within 0.05 eV on a centre and 1 point on a share nine times in ten, but another choice of orbitals often changes a share by 10 to 60% of itself, and typically moves a centre by 0.1 eV, or by 0.3 for an early metal's d and 0.7 for a metal's p."}, "notes": ["Our DFT code projects the states on free atoms' orbitals, made orthogonal by Löwdin's method, and our own script averages over energy, so counts and shares are approximate.", "A shell's centre is the mean energy of the middle 80% of its filled states, over all its element's atoms, and its marks are the means around their 10% and 90% points. Its count includes its share of the bonds, so a formally empty shell has one too.", "In our tests against measurement (in arXiv:1505.05245 and arXiv:2007.11150), r²SCAN put the d states of Zn and Cd 1.6 to 3.2 eV too high.", "Energies are from the valence-band top, and states are counted down to −17 eV. A shell may have gaps between its marks, so its centre is a mean and needn't be a level. Weight in a distant band can pull a mark far out, and the centre too.", "The shares of the highest filled and the lowest empty state are means over any states that are degenerate with them. Those within 0.3 eV can differ, since a flatter band nearby can outweigh that state.", "These states are calculated without spin–orbit coupling, which would split Po 6p and Se 4p, and could mix or swap the make-up of the band edges.", "The remaining notes are on the crystal's structure and ground state.", "Nearly all the compounds of Po from which the hull is built are copies of like elements' compounds, so a missing competing phase is likelier than usual.", "Without spin–orbit coupling, the gap in r²SCAN+rVV10 of a compound of Pb, Bi or Po can be far wider than the real one, as it is in PbTe and Bi₂Te₃.", "With spin–orbit coupling a gap in r²SCAN+rVV10 is usually too narrow, so it needn't be nearer the real one than the gap without."], "caution": "Some of these results are doubtful; see the notes after them.", "structure": {"cell": {"a": 4.527, "c": 6.402}, "sites": [["Cd", "2g", 0, 0.5, 0.2761], ["Po", "1a", 0, 0, 0], ["Se", "1c", 0.5, 0.5, 0.5]], "relaxed_in": "r²SCAN+rVV10", "starting_structure": "a guess, made by putting other elements into another crystal's structure, with its cell estimated from like compounds, by learned potentials and a fit to DFT's volumes"}, "values": {"filled_shells": {"Cd 4d": {"electrons_per_atom": 10.0, "centre_eV": -8.42, "lower_mark_eV": -8.6, "upper_mark_eV": -8.1}, "Po 6p": {"electrons_per_atom": 5.0, "centre_eV": -1.82, "lower_mark_eV": -4.3, "upper_mark_eV": -0.5}, "Se 4p": {"electrons_per_atom": 5.2, "centre_eV": -2.56, "lower_mark_eV": -4.8, "upper_mark_eV": -1.1}}, "shares_within_0.3_eV_of_the_valence_band_top_percent": {"Po 6p": 75, "Se 4p": 18, "Cd 4d": 4, "the rest": 3}, "shares_within_0.3_eV_of_the_conduction_band_bottom_percent": {"Po 6p": 6, "Se 4p": 5, "the rest": 89}, "shares_of_the_highest_filled_state_percent": {"Po 6p": 73, "Se 4p": 21, "Cd 4d": 4, "the rest": 2}, "shares_of_the_lowest_empty_state_percent": {"the rest": 100}}, "ground_state": {"method": "r²SCAN+rVV10", "program": "our DFT code", "energy_above_hull_meV_per_atom": 30, "magnetic_order": "none"}, "notes_on_the_results": {"notes": ["At the conduction-band bottom the band is so light that few k-points lie near it, so the shares within 0.3 eV of it may be off by 10 points.", "The rest of the states lies in shells that aren't named, such as most elements' outer s, or in no orbital, as between the atoms. At the conduction-band bottom it is so large that the named shells are a poor description. Most metals' empty p shells aren't projected on, so their neighbours' counts and shares take in part of that weight."]}, "run_times": {"this_property": ["Our DFT code, r²SCAN+rVV10 single point with density of states (4 atoms, 245 k-points, 1,296-point k-mesh for the density of states): 36 s on 4 vCPUs (Intel Xeon)."]}}